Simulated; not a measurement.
{"formula": "Bi2W2O9", "space_group": "Pbcn", "property": "point defect", "of": {"defect": "Co on W's site"}, "method": {"name": "r²SCAN supercell at one k-point, searched from several starting structures in PBEsol, relaxed in VASP, given its energies by single points in our DFT code, corrected for its size, and set against HSE06's band edges", "program": "VASP 6.6.1 for the supercells' structures, with our DFT code for their energies, our DFT code for the band edges and the permittivity, and pydefect 0.10.1 for the correction", "known_error": "Twenty-nine levels of Ti to Cu, nearly all in tetrahedral semiconductors, were 0.2 eV from measured ones on average, but both in gaps of over 3.5 eV were 0.8 too high; formation energies were 0.5 eV off for Schottky and Frenkel pairs, nearly all in halides, and a like calculation of neutral oxygen vacancies was 0.8 eV off. All those tests but the oxygen vacancies' had VASP's energies for the supercells, and not our DFT code's. The cells weren't relaxed again in our DFT code, which would usually change the energies only slightly. A capture's relaxation and emission peak are more sensitive to that."}, "notes": ["Charges from +3 to −4 were calculated, in a supercell of 208 atoms whose images lie 10.9 Å apart. There, at one mean-value k-point, away from Γ, VASP relaxed 48 defect structures with PBEsol, and then, with r²SCAN, the best at each charge that the defect held. A relaxation stops, often at its first step in the second functional, once it is predicted to gain under 4 meV more in the first or 8 meV in the second, and that gain is counted. One that runs out of steps may have up to 50 meV left. The size correction (after Kumagai and Oba) uses a static permittivity of 31 to 56 by axis.", "Only the nearest neighbours are listed, so longer bonds may be left out. In such a compound of Bi and W, HSE06's gap may be too wide as well as too narrow, and the levels' depths err with it. The edges' error also passes into the formation energies of charged states, and of those with a shallow or localised carrier."], "caution": "Some of these results are doubtful; see the notes after them.", "structure": {"cell": {"a": 23.836, "b": 5.436, "c": 5.458}, "sites": [["Bi", "8d", 0.1963, 0.2282, 0.1342], ["W", "8d", 0.0764, 0.2543, 0.6666], ["O", "4c", 0, 0.6911, 0.25], ["O", "8d", 0.0655, 0.0424, 0.4254], ["O", "8d", 0.0879, 0.4694, 0.9937], ["O", "8d", 0.1515, 0.1809, 0.7268], ["O", "8d", 0.2498, 0.012, 0.4141]], "relaxed_in": "r²SCAN", "starting_structure": "a measured one from the Crystallography Open Database"}, "values": {"host_band_gap_eV": 3.57, "stable_charges": [2, 1, -2, -3, -4], "further_charges_may_be_stable": true, "transition_levels": [{"charges": "+2/+1", "above_valence_band_eV": 1.08, "below_conduction_band_eV": 2.48}, {"charges": "+1/-2", "above_valence_band_eV": 1.23, "below_conduction_band_eV": 2.34}, {"charges": "-2/-3", "above_valence_band_eV": 1.67, "below_conduction_band_eV": 1.9}, {"charges": "-3/-4", "above_valence_band_eV": 2.41, "below_conduction_band_eV": 1.16}], "formation_energy_with_fermi_level_at_valence_band_top_eV": {"+2": 2.27, "+1": 3.35, "0": 4.87, "-1": 5.84, "-2": 7.03, "-3": 8.7, "-4": 11.11}, "formation_energy_with_fermi_level_in_mid_gap_eV": 3.35, "growth_for_these_energies": {"favours_the_defect": "most", "chemical_potentials_from_elements_at_0_K_eV": {"Co": -1.72, "W": -6.01}, "in_equilibrium_with": ["O₂ gas at 1000 K and 1 bar", "solid Bi₂WO₆ from the Materials Project", "solid Co₃O₄ from the Materials Project"]}, "unpaired_electrons": {"+2": 5, "+1": 4, "-2": 5, "-3": null, "-4": 3}, "capture_of_a_carrier": {"charge_before": -2, "captures": "electron", "zero_phonon_line_eV": 1.9, "relaxation_energy_eV": 0.97, "mean_phonon_energy_meV": 62, "huang_rhys_factor": null, "classical_barrier_to_nonradiative_capture_eV": 0.22, "emission_peak_if_radiative_eV": 0.93, "emission_width_at_300_K_eV": 0.63}}, "ground_state": {"method": "r²SCAN", "program": "our DFT code", "energy_above_hull_meV_per_atom": 0, "magnetic_order": "none"}, "notes_on_the_results": {"notes": ["Aligned by the mean electrostatic potential, HSE06's valence-band top lies 0.51 eV below r²SCAN's, and its conduction-band bottom 0.33 eV above r²SCAN's, whose gap is 2.73 eV with the supercell's settings. These values leave out spin–orbit coupling, which narrows the ground state's gap by 0.09 eV. Unless it is said below, a deep level stays put while those edges move, so its depth changes by that edge's shift.", "The formation energies and levels are from single points in our DFT code with r²SCAN, at the same k-point, on the structures that VASP relaxed: the perfect cell's and the defect's at charges of +3, +2, +1, 0, −1, −2, −3 and −4. The elements' energies are our DFT code's too, as the chemical potentials are. The structures, the spins, the orbitals that decide which states count and the relaxation that follows a capture are VASP's. So are r²SCAN's own gap and band edges above, and the energy by which the perfect crystal traps a carrier, which therefore compares only roughly with the energies here.", "The level (+1/−2) takes more than one electron at once (negative U), and there the charge 0 lies 0.29 eV higher and −1 lies 0.03 eV higher.", "At a charge of −3, with four unpaired electrons and 78% of the atoms' spin on one Co, it has 6 O at 1.83 to 2.16 Å, where W had 6 O at 1.77 to 2.16 Å. At a charge of −2, with five unpaired electrons and 66% of the atoms' spin on one Co, it has 5 O at 1.75 to 2.29 Å, where W had 5 O at 1.77 to 2.15 Å. At a charge of −4, with three unpaired electrons and 89% of the atoms' spin on one Co, it has 6 O at 1.97 to 2.12 Å, where W had 6 O at 1.77 to 2.16 Å. At a charge of +1, with four unpaired electrons and 56% of the atoms' spin on one Co, it has 5 O at 1.78 to 1.85 Å, where W had 5 O at 1.77 to 2.15 Å (of which 1 O is now 2.37 Å away), and lies 0.7 Å off the site, and one O atom has moved 1.3 Å off its site, and two O have formed a bond of 1.32 Å. At a charge of +2, with five unpaired electrons and 48% of the atoms' spin on one Co, it has 5 O at 1.71 to 1.95 Å, where W had 5 O at 1.77 to 2.15 Å (of which 1 O is now 2.50 Å away), and lies 0.8 Å off the site, and one O atom has moved 1.4 Å off its site, and two O have formed a bond of 1.31 Å.", "At a charge of −2 the defect can capture an electron from the conduction-band bottom, which frees 1.90 eV. The atoms then move, by 4.6 amu^½ Å in mass-weighted distance, and give 0.97 eV to phonons, so the emission peaks at 0.93 eV. Of that relaxation, 0.16 eV is the correction for the cell's size, mostly for the ions' polarisation beyond it. The motion and its forces are only those within the cell. By the forces that set off that motion, the phonons' mean energy is 62 meV, and so the Huang–Rhys factor is 16. That makes the band 0.58 eV wide at half its height in the cold, and 0.63 eV at 300 K. The two states' parabolas cross 0.22 eV up, which is the classical barrier to capture without light. Any error in HSE06's gap passes into these energies. Stiff modes rule the phonons' mean energy, and far softer ones the atoms' motion, so that Huang–Rhys factor can't be trusted. This isn't the light of a transition within Co's own d or f shells, which wasn't calculated. The electron is taken from its band's edge, though by this method it first traps itself in this crystal, by perhaps 0.19 eV, which would lower the zero-phonon line by as much. In our tests in GaN, this method's emission peaks were 0.15 to 0.9 eV too low.", "At a charge of −3 and −4 at least one starting structure didn't settle, or rearranged the whole cell, and is left out. It didn't settle on every site, so a lower one may have been missed. Where Co has a partly filled d or f shell, its levels are less sure, since r²SCAN misplaces such a shell. The spin isn't settled, since with no unpaired electrons the charge of −3 lies only about 0.11 eV higher than with four.", "With the Fermi level at the valence-band top, the formation energy is 3.80 eV at a charge of +3. By these runs that charge is never stable, and in a larger cell the defect may not keep it.", "O₂ is taken as no richer than at 1000 K and 1 bar, and all else is at 0 K. With the Fermi level less than 0.79 eV below the conduction-band bottom its energy is below zero, so it would form until it had pushed the Fermi level back.", "The remaining notes are on the crystal's structure and ground state.", "The crystal's relaxation began in space group Pna2_1 with 52 atoms in the primitive cell, and ended within 0.03 Å of the higher symmetry of space group Pbcn.", "Without spin–orbit coupling, a wide gap in r²SCAN of an oxide of Bi is typically within about 10% of the measured edge of absorption."]}, "run_times": {"this_property": ["Our DFT code, r²SCAN single point, 3 runs: from 45 s (52 atoms, 18 k-points) to 4.5 min (208 atoms, 1 k-point, charged cell) on 4 vCPUs, summing to 8.2 min.", "Our DFT code, r²SCAN single point, 8 runs: from 35 s (52 atoms, 50 k-points) to 6.8 min (208 atoms, 1 k-point, spin-polarised, charged cell) on 16 vCPUs, summing to 27 min.", "Our DFT code, HSE06 single point with band energies (52 atoms, 18 k-points, bands at 4 k-points): 6.8 min on 32 vCPUs (AMD EPYC).", "Our DFT code, r²SCAN single point with band energies (52 atoms, 30 k-points, bands at 4 k-points): 36 s on 16 vCPUs (AMD EPYC).", "Our DFT code, r²SCAN DFPT Γ-point phonons, permittivity and Born charges with their ground state (52 atoms, 24 k-points, further k-points of its own for the field's response): 12 min on 16 vCPUs (AMD EPYC).", "pydefect, finite-size charge corrections, 54 runs: 2 to 7 s each on 4 vCPUs, summing to 3.8 min.", "Its runs, timed or not, include those on the perfect crystal, and any on an element, but not those behind its hull of competing phases."]}}